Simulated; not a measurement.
{"formula": "CaNb2O6", "space_group": "Pbcn", "property": "an insulator's quasiparticle gap, as photoemission measures it", "method": {"name": "a repeat of G₀W₀, starting from the crystal as relaxed in r²SCAN", "program": "VASP 6.6.1", "settings": {"start": "r²SCAN"}, "as_run": ["G₀W₀ was repeated only on a coarser k-mesh and with the smaller bases, with no estimate of the repeat's own error. The corrections for finer meshes and for the largest basis are our DFT code's in both results, and are unchecked."], "by_quantity": ["band gap, least direct gap: G₀W₀ from r²SCAN"], "the_first_calculation_in_general": "One step of many-body perturbation theory corrects a starting functional's band edges for screened exchange and correlation. Excitons, phonons and spin–orbit coupling, which usually lower absorption edges, are left out. Started from r²SCAN it averaged 0.1 eV above 24 simple solids' measured gaps, and started from HSE06 0.3, scattering by 0.2. From r²SCAN, shallow filled d levels left gaps too narrow, by 1.4 eV in CuCl and 0.5 in ZnO, probably partly because our basis is incomplete. Our DFT code calculates the quasiparticle levels. Our own scripts extrapolate them in plane waves and k-points, interpolate the corrections onto the crystal's denser bands, and for heavy atoms may estimate spin–orbit coupling from its effect in r²SCAN."}, "caution": "Some of these results are doubtful; see the notes after them.", "values": {"band_gap_by_G₀W₀_from_r²SCAN_in_eV": 5.79, "least_direct_gap_by_G₀W₀_from_r²SCAN_in_eV": 5.89, "excess_of_the_least_direct_gap_over_the_band_gap_by_G₀W₀_from_r²SCAN_in_eV": 0.1}, "structure": {"cell": {"a": 15.001, "b": 5.784, "c": 5.218}, "sites": [["Ca", "4c", 0, 0.2221, 0.25], ["Nb", "8d", 0.1651, 0.3138, 0.7009], ["O", "8d", 0.0884, 0.0986, 0.5954], ["O", "8d", 0.0997, 0.4304, 0.9916], ["O", "8d", 0.243, 0.3599, 0.3766]], "relaxed_in": "r²SCAN", "starting_structure": "a measured one from the Crystallography Open Database"}, "notes_on_the_results": {"notes": ["VASP repeated G₀W₀ from r²SCAN on the ground state's structure, with its own PAW files, on 2 k-points. A band edge lies off that mesh, so the two codes are taken to differ there as they do on it. VASP also repeated the runs that extrapolate the basis, up to a cutoff of 165 eV in the screening, on a coarse mesh. The corrections for finer meshes and higher cutoffs are our DFT code's.", "Band gap by G₀W₀: 5.79 eV with VASP's runs in place of those of our DFT code, against 5.79 from our DFT code alone. The least direct gap is 5.89 eV, against 5.89.", "G₀W₀ was repeated only on a coarser k-mesh and with the smaller bases, with no estimate of the repeat's own error. The corrections for finer meshes and for the largest basis are our DFT code's in both results, and are unchecked."]}, "run_times": {"this_calculation": ["VASP, G₀W₀@r²SCAN quasiparticle energies with their ground state, 2 runs (36 atoms, 2 k-points): 20 min (1,168 bands, 100 eV screening cutoff) and 21 min (1,248 bands, 105 eV screening cutoff) on 16 vCPUs (Intel Xeon).", "VASP, G₀W₀@r²SCAN quasiparticle energies with their ground state (36 atoms, 2 k-points, 2,340 bands, 165 eV screening cutoff): 38 min on 60 vCPUs (AMD EPYC).", "Together these used 49 vCPU-hours."]}}